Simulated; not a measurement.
{"material": "HfO2 with Ge on 18.8% of the cation sites, stress-free", "wanted": "its permittivity, stiffness and piezoelectric constants", "series": ["Fluorite oxides with 6 Ge on cation sites, in a cell of 32 formula units, stress-free: the host changes", "HfO2 with 6 X on cation sites, in a cell of 32 formula units, stress-free: the element X changes", "HfO2 with n Ge on cation sites, in a cell of 32 formula units, stress-free: the number n changes"], "method": "Plane-wave PAW DFT in our DFT code, at 0 K, in a neutral periodic cell of 32 formula units, Hf26Ge6O64, with a smooth cutoff centred at 570 eV (510 in HSE06). Structures were searched with the learned potential PET-MAD, and relaxed on the forces of r²SCAN+rVV10. The cations are in one fixed quasi-random arrangement. The search for the tetragonal phase leans against forms in which Hf and Zr lose their eighth bond, so such a form can lie lower. The cell's edges are relaxed and its angles held, but for the monoclinic one. Values in r²SCAN, PBEsol, LDA and HSE06 are each relaxed again in that functional, on its own lattice. Gaps are between the last filled and the first empty level on four k-points that include Γ, after a search for lower electronic states. Optical permittivities and Born charges are by perturbation theory, on k-points that our DFT code refines. The ions' harmonic response, the stiffness and the Berry phases are by finite differences on the k-point (¼, ¼, ¼), and in HSE06 on those four points.", "definitions": "Permittivities are relative and at fixed strain, stiffnesses are at fixed field, and piezoelectric constants are the proper ones. All are those of one domain, with no part from moving walls, hopping defects or a change of phase. Axes 1, 2 and 3 are x, y and z, which lie along or near each cell's a, b and c. In the polar phase a is the long axis, and c points along the polarisation as counted from the fluorite structure. The tetragonal phase has a cell like the fluorite's, and its fourfold axis is that of its largest shift, which is usually a. d33f is along c, with the plane across it clamped. A mean is a third of the trace. The effective polar frequency is that at which one vibration with all the Born charges' strength would give the ions' part of the permittivity. The shifts are means along axis 3, for a field or a strain along it, and linearity is tested only there. Coordinations are Hoppe's effective ones.", "known_errors": ["Mean errors of r²SCAN+rVV10 against measurements at room temperature, with marks that were set beforehand: monoclinic and polar fluorites' static permittivity, 17% on 4 values (mark 25%); bulk yttria-stabilised zirconia's static permittivity, 21% on 4 values (mark 20%) and 44% on 1 change with doping, which misses; doped tetragonal and cubic films' static permittivity, 41% on 6 values (mark 25%), which misses; yttria-stabilised zirconia's optical permittivity, 9% on 1 value (mark 10%).", "For HfO2 and its alloys alone, the sizes were off by these amounts: static permittivity −31 to +145% (8 values).", "For ZrO2 and its alloys alone, the sizes were off by these amounts: static permittivity −11 to +27% (6 values); optical permittivity +9% (1 value).", "Laboratories differ by up to about half on these permittivities. Stiffnesses, piezoelectric constants, strained films and uncompensated vacancies weren't checked against measurements.", "Against denser k-meshes, in one or two doped cells, the semilocal permittivities, stiffnesses and e33 moved by 0.2% at most, and the shears' e by under 2%, but the one k-point splits tetragonal HfO2's two equal principal values by up to 6%.", "In 16 polar cells VASP, along our DFT code's patterns of shifts, differed on average by 2.9% in the ions' part of ε33, 3.7% in e33 and 0.6% in C33.", "In 3 doped hafnias, the standard deviation between two or three quasi-random arrangements was 0 to 2% in the monoclinic phase's mean static permittivity, 1 to 5% in the polar one's, 18 to 39% in the tetragonal one's and 7 to 43% in e33.", "In 5 doped zirconias, the standard deviation between two or three quasi-random arrangements was 0 to 1% in the monoclinic phase's mean static permittivity, 1 to 10% in the polar one's, 2 to 7% in the tetragonal one's and 3 to 32% in e33."], "doubts": ["Some of these results are doubtful; see the notes after them."], "phases": {"polar orthorhombic (Pca2₁)": {"not_found": "It relaxed to a structure nearer to the Pbcn phase. It ended 0.13 Å rms from the pure Pbcn phase, with 0 atoms over 0.7 Å from its sites, and 2% of the way to the antipolar phase."}, "tetragonal (P4₂/nmc)": {"mean_static_permittivity": {"r²SCAN+rVV10": 26.6, "r²SCAN": 26.1, "PBEsol": 27.9, "LDA": 27.8, "HSE06": 23.0}, "static_permittivity's_principal_values": {"r²SCAN+rVV10": [16.3, 26.7, 36.7], "r²SCAN": [16.3, 25.5, 36.4], "PBEsol": [17.1, 26.5, 40.2], "LDA": [17.1, 28.3, 37.9], "HSE06": [16.4, 22.5, 30.2]}, "mean_optical_permittivity": {"r²SCAN+rVV10": 4.6, "r²SCAN": 4.57, "PBEsol": 5.01, "LDA": 5.04, "HSE06": 4.27}, "Hill_bulk_and_shear_moduli_GPa": {"r²SCAN+rVV10": [176, 63]}, "gap_eV": {"r²SCAN+rVV10": 4.27, "r²SCAN": 4.35, "PBEsol": 3.54, "LDA": 3.54, "HSE06": 5.69}, "lattice_constants_A": {"r²SCAN+rVV10": [5.247, 4.974, 5.02], "r²SCAN": [5.279, 4.982, 5.038], "PBEsol": [5.243, 4.979, 5.024], "LDA": [5.17, 4.943, 4.976], "HSE06": [5.284, 4.986, 5.058]}, "share_of_Hf_and_Zr_with_eight_bonds_of_those_that_vacancies_allow": {"r²SCAN+rVV10": 0.54, "r²SCAN": 0.38, "PBEsol": 0.46, "LDA": 0.54, "HSE06": 0.27}, "what_explains_them_in_r²SCAN+rVV10": {"volume_per_cation_site_A3": 32.75, "density_g_per_cm3": 9.665, "by_element": {"Ge": {"coordination": 4.8, "bond_A": 1.851, "bader_charge_e": 2.52, "mean_born_charge_e": 4.16, "shift_against_O_pm_per_MV_per_cm": 0.77}, "Hf": {"coordination": 6.2, "bond_A": 2.111, "bader_charge_e": 2.73, "mean_born_charge_e": 5.16, "shift_against_O_pm_per_MV_per_cm": 1.41}, "O": {"coordination": 2.7, "bond_A": 2.036, "bader_charge_e": -1.35, "mean_born_charge_e": -2.49}}, "largest_shear_stress_that_the_held_shape_leaves_GPa": 0.9, "anions'_mean_tetragonal_shift_along_a_b_c_A": [0.39, 0.04, 0.03], "effective_polar_frequency_per_cm": 262, "ions'_part_of_the_permittivity_33": {"linear": 29.6, "between fields of ±1 MV/cm": 29.7}}}, "monoclinic (P2₁/c)": {"mean_static_permittivity": {"r²SCAN+rVV10": 18.0, "r²SCAN": 18.0, "PBEsol": 18.6, "LDA": 18.0, "HSE06": 17.2}, "static_permittivity's_principal_values": {"r²SCAN+rVV10": [15.0, 18.5, 20.4], "r²SCAN": [15.0, 18.5, 20.3], "PBEsol": [16.0, 19.0, 20.9], "LDA": [15.5, 18.2, 20.2], "HSE06": [14.5, 17.8, 19.4]}, "mean_optical_permittivity": {"r²SCAN+rVV10": 4.5, "r²SCAN": 4.47, "PBEsol": 4.91, "LDA": 4.92, "HSE06": 4.2}, "Hill_bulk_and_shear_moduli_GPa": {"r²SCAN+rVV10": [198, 85]}, "gap_eV": {"r²SCAN+rVV10": 4.14, "r²SCAN": 4.14, "PBEsol": 3.42, "LDA": 3.43, "HSE06": 5.36}, "lattice_constants_A": {"r²SCAN+rVV10": [5.338, 5.048, 5.038], "r²SCAN": [5.357, 5.063, 5.053], "PBEsol": [5.329, 5.053, 5.056], "LDA": [5.274, 5.009, 5.015], "HSE06": [5.356, 5.068, 5.057]}, "what_explains_them_in_r²SCAN+rVV10": {"angles_deg": [90.0, 90.0, 97.3], "volume_per_cation_site_A3": 33.66, "density_g_per_cm3": 9.403, "by_element": {"Ge": {"coordination": 5.0, "bond_A": 1.872, "bader_charge_e": 2.52, "mean_born_charge_e": 4.23, "shift_against_O_pm_per_MV_per_cm": 0.61}, "Hf": {"coordination": 6.3, "bond_A": 2.106, "bader_charge_e": 2.72, "mean_born_charge_e": 5.11, "shift_against_O_pm_per_MV_per_cm": 0.58}, "O": {"coordination": 2.9, "bond_A": 2.048, "bader_charge_e": -1.34, "mean_born_charge_e": -2.47}}, "largest_shear_stress_that_the_held_shape_leaves_GPa": 1.2, "effective_polar_frequency_per_cm": 332, "ions'_part_of_the_permittivity_33": {"linear": 14.1, "between fields of ±1 MV/cm": 14.2}}}}, "changes": {"from": "HfO2, stress-free", "the tetragonal phase's mean static permittivity": {"r²SCAN+rVV10": -53.0, "r²SCAN": -96.0, "PBEsol": -57.5, "LDA": -28.4, "HSE06": -58.3, "methods_agree_on_the_sign": "yes"}, "the monoclinic phase's mean static permittivity": {"r²SCAN+rVV10": 0.7, "r²SCAN": 0.4, "PBEsol": 0.4, "LDA": 0.5, "HSE06": 0.2, "methods_agree_on_the_sign": "too close to tell"}}, "r²SCAN+rVV10_structure_of_the_tetragonal_phase": {"cell_A": [[10.495, 0.0, 0.0], [0.0, 9.947, 0.0], [0.0, 0.0, 10.04]], "fractional_positions": {"Ge": "0.0061 0.0062 0.9823; 0.2593 0.5213 0.2317; 0.5294 0.2581 0.2630; 0.4810 0.4835 0.5203; 0.5218 0.7327 0.7621; 0.7788 0.4853 0.2543", "Hf": "0.9984 0.0122 0.4735; 0.0059 0.2504 0.2186; 0.0058 0.2503 0.7342; 0.9896 0.5173 0.9996; 0.9931 0.5116 0.4871; 0.9988 0.7739 0.2330; 0.0070 0.7668 0.7415; 0.2782 0.0200 0.2474; 0.2605 0.0128 0.7464; 0.2484 0.2571 0.9897; 0.2390 0.2708 0.4787; 0.2501 0.5112 0.7450; 0.2541 0.7558 0.9864; 0.2280 0.7694 0.4793; 0.5057 0.9895 0.0080; 0.4883 0.9951 0.5134; 0.5218 0.2585 0.7461; 0.4868 0.4881 0.0109; 0.5001 0.7215 0.2835; 0.7353 0.9770 0.2618; 0.7459 0.9962 0.7612; 0.7423 0.2355 0.9971; 0.7563 0.2418 0.4874; 0.7748 0.4948 0.7523; 0.7288 0.7307 0.0302; 0.7406 0.7383 0.5231", "O": "0.1671 0.1386 0.1366; 0.0959 0.1592 0.3766; 0.1585 0.1384 0.6265; 0.0973 0.1133 0.8768; 0.0855 0.3639 0.0751; 0.1678 0.4050 0.3337; 0.0978 0.3793 0.5923; 0.1694 0.3472 0.8292; 0.1517 0.6309 0.1361; 0.0693 0.6628 0.3858; 0.1594 0.6384 0.6222; 0.0946 0.6234 0.8708; 0.0849 0.8780 0.0760; 0.1404 0.8989 0.3394; 0.0851 0.8786 0.5929; 0.1717 0.8548 0.8336; 0.4295 0.1340 0.1676; 0.3411 0.1104 0.4160; 0.4141 0.1209 0.6592; 0.3445 0.0926 0.9134; 0.3277 0.3984 0.1196; 0.4305 0.3610 0.3764; 0.3520 0.3896 0.6072; 0.4089 0.3517 0.8779; 0.4004 0.6295 0.1397; 0.3257 0.6147 0.3736; 0.4235 0.6142 0.6638; 0.3311 0.5892 0.9063; 0.3423 0.8953 0.1031; 0.3927 0.8677 0.3657; 0.3336 0.8890 0.6026; 0.4201 0.8418 0.8660; 0.6693 0.0871 0.1084; 0.5966 0.1251 0.3690; 0.6558 0.1204 0.6151; 0.5969 0.1246 0.8736; 0.5774 0.3310 0.1063; 0.6769 0.3604 0.3360; 0.6030 0.3840 0.6020; 0.6582 0.3814 0.8685; 0.6519 0.5879 0.1678; 0.5668 0.6148 0.4406; 0.6654 0.6448 0.6829; 0.5780 0.6419 0.9140; 0.5885 0.8485 0.1494; 0.6374 0.8656 0.4021; 0.5824 0.8711 0.6566; 0.6681 0.8853 0.9098; 0.9186 0.1215 0.0821; 0.8506 0.1248 0.3434; 0.9059 0.1326 0.5952; 0.8383 0.1598 0.8362; 0.8366 0.3741 0.1152; 0.9176 0.3845 0.3476; 0.8510 0.3755 0.6080; 0.9235 0.3978 0.8531; 0.8954 0.6150 0.1513; 0.8128 0.5985 0.3952; 0.9058 0.6248 0.6316; 0.8422 0.6360 0.8941; 0.8398 0.8625 0.1340; 0.8881 0.8704 0.3772; 0.8397 0.8701 0.6367; 0.9197 0.9106 0.8650"}}, "notes_on_the_results": {"doubts": ["In every method the tetragonal cell has distorted with the cell's own period, and only 27 to 54% of the Hf and Zr that could have eight bonds keep them. That can halve its permittivity.", "In r²SCAN+rVV10, r²SCAN and HSE06 the monoclinic cell lies 25% of the way from the pure phase to the polar phase, so its permittivity can be far from an undistorted one's."]}, "run_times": ["one phase's search with PET-MAD, and its r²SCAN+rVV10 relaxations in our DFT code, 3 runs (96 atoms): 244 to 600 s each on 4 vCPUs (AMD EPYC).", "one phase's search with PET-MAD, and its r²SCAN+rVV10 relaxations in our DFT code, 3 runs (96 atoms): 373 to 481 s each on 8 vCPUs (AMD EPYC).", "r²SCAN+rVV10 relaxations and responses to fields and strains, for 2 phases, in our DFT code (96 atoms): 3,111 s on 8 vCPUs (AMD EPYC).", "the phases relaxed again in r²SCAN, in our DFT code, with steps from PET-MAD (96 atoms): 200 s on 4 vCPUs (AMD EPYC).", "r²SCAN relaxations and responses to fields and strains, for 2 phases, in our DFT code (96 atoms): 1,354 s on 8 vCPUs (AMD EPYC).", "the phases relaxed again in PBEsol, in our DFT code, with steps from PET-MAD (96 atoms): 128 s on 4 vCPUs (AMD EPYC).", "PBEsol relaxations and responses to fields and strains, for 2 phases, in our DFT code (96 atoms): 1,036 s on 8 vCPUs (AMD EPYC).", "the phases relaxed again in LDA, in our DFT code, with steps from PET-MAD (96 atoms): 152 s on 4 vCPUs (AMD EPYC).", "LDA relaxations and responses to fields and strains, for 2 phases, in our DFT code (96 atoms): 1,019 s on 8 vCPUs (AMD EPYC).", "HSE06 relaxations and responses to fields and strains, for 2 phases, in our DFT code (96 atoms): 251 s on one H200."]}